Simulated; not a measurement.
{"formula": "Sb2Se3", "space_group": "Pnma", "property": "point defect", "of": {"defect": "Ge on Sb's site", "site": ["Sb", "4c", 0.3552, 0.25, 0.9615]}, "method": {"name": "HSE06 supercell at one k-point, with the atoms relaxed from where r²SCAN+rVV10 left them after a search in PBEsol, and corrected for its size, with r²SCAN+rVV10's changes of energy in a larger supercell of 120 atoms", "program": "VASP 6.6.1, with our DFT code for the band gap and the permittivities, and pydefect 0.10.1 for the correction", "known_error": "Twenty donors' levels were 0.13 eV from measured ones on average, but the eight deeper than 0.1 eV were 0.3 off and the worst 1.2; those tests had no larger supercell and no relaxation in the hybrid. This method failed a later check on impurities of many sorts, though it would have passed without the cases in Ge. It missed 11 of 52 measured levels, and we allowed at most a fifth. With each missed one put at a band edge, it was off by 17% of the gap on average, and a guess of mid-gap by 24%. That leaves out 54 more, which it hadn't settled or hadn't been run for. Of the 33 in hosts other than Ge it missed 2, and was off by 9%, against that guess's 24%."}, "notes": ["Only the nearest neighbours are listed, so longer bonds may be left out. An element's sites are numbered in the order in which the structure lists them.", "The remaining notes are on the crystal's structure and ground state.", "Without spin–orbit coupling, a narrow gap in r²SCAN+rVV10 of a compound of Sb, Te, Hg or Tl can be too wide as well as too narrow."], "structure": {"cell": {"a": 12.011, "b": 3.989, "c": 11.603}, "sites": [["Sb", "4c", 0.0302, 0.25, 0.1709], ["Sb", "4c", 0.3552, 0.25, 0.9615], ["Se", "4c", 0.0531, 0.25, 0.6287], ["Se", "4c", 0.2104, 0.25, 0.306], ["Se", "4c", 0.3721, 0.25, 0.5542]], "relaxed_in": "r²SCAN+rVV10", "starting_structure": "a measured one from the Crystallography Open Database"}, "values": {"host_band_gap_eV": 1.45, "stable_charges": [1, -1], "transition_levels": [{"charges": "+1/-1", "above_valence_band_eV": 0.52, "below_conduction_band_eV": 0.93}]}, "ground_state": {"method": "r²SCAN+rVV10", "program": "our DFT code", "energy_above_hull_meV_per_atom": 0, "magnetic_order": "none"}, "notes_on_the_results": {"notes": ["Charges from +1 to −1 were calculated, in a supercell of 60 atoms whose images lie 11.6 Å apart. There, at one mean-value k-point, away from Γ, VASP relaxed 40 defect structures with PBEsol, and then, with r²SCAN+rVV10, the best at each charge that the defect held. A relaxation stops, often at its first step in the second functional, once it is predicted to gain under 4 meV more in the first or 8 meV in the second, and that gain is counted. One that runs out of steps may have up to 50 meV left. The size correction (after Kumagai and Oba) uses a static permittivity of 13 to 111 by axis. Each of two sites of Sb had its own search through the charges. The numbers here are for the site Sb2, on which the defect costs least in r²SCAN+rVV10, to within 0.05 eV, at a charge of +1.", "VASP then relaxed the perfect cell and three of the defect's structures in HSE06, on the same lattice but without dispersion forces. The perfect cell's atoms moved by up to 0.05 Å, which gained 0.25 eV, and the defect's structures were given the same moves beforehand. The valence-band top is the perfect cell's highest level, moved by r²SCAN's step from its k-point to the true top. The gap of 1.45 eV is HSE06's by our DFT code on r²SCAN's structure, plus the 0.04 eV by which relaxing widened it at the cell's k-point. These values leave out spin–orbit coupling, which narrows the ground state's gap by 0.08 eV.", "With r²SCAN+rVV10, VASP also relaxed the states that are stable or nearly so in a larger supercell, of 120 atoms whose images lie 16.7 Å apart, and corrected them likewise. That changed their energies by −0.04 eV at +1, −0.02 eV at 0 and +0.01 eV at −1. HSE06 wasn't run in that cell, and its energies at those charges are given the same changes.", "As the Fermi level rises through the gap, the defect's charge goes from +1 to −1. (+1/−1) lies 0.52 eV above the valence-band top and 0.93 eV below the conduction-band bottom. It takes more than one electron at once (negative U), and there the charge 0 lies 0.22 eV higher.", "Counting from the valence-band top, the study from r²SCAN+rVV10's energies, in HSE06's gap of 1.41 eV on r²SCAN's structure, has (+1/−1) at 0.41 eV.", "At a charge of −1, it has 5 Se at 2.51 to 2.98 Å, where Sb had 5 Se at 2.56 to 2.97 Å. At a charge of +1, it has 4 Se at 2.33 to 2.43 Å, where Sb had 5 Se at 2.56 to 2.97 Å (of which 1 Se is now 3.62 Å away), and lies 1.0 Å off the site.", "The defect's own relaxation in HSE06 gained 0.06 eV at +1, 0.01 eV at 0 and 0.01 eV at −1.", "The following capture's numbers are only for information, and aren't settled, since one of its two states isn't counted as stable. At a charge of 0 the defect can capture an electron from the conduction-band bottom, which frees 1.15 eV. The atoms then move, by 5.6 amu^½ Å in mass-weighted distance, and give 0.49 eV to phonons, so the emission peaks at 0.66 eV. Of that relaxation, 0.10 eV is the correction for the cell's size, mostly for the ions' polarisation beyond it. The motion and its forces are only those within the cell. By the forces that set off that motion, the phonons' mean energy is 18 meV, and so the Huang–Rhys factor is 27. That makes the band 0.22 eV wide at half its height in the cold, and 0.38 eV at 300 K. The two states' parabolas cross 0.22 eV up, which is the classical barrier to capture without light. Any error in HSE06's gap passes into these energies. This capture is at the level (0/−1), 0.30 eV above the valence-band top and 1.15 eV below the conduction-band bottom. That isn't among the levels above, since the state at a charge of 0 misses being stable by 0.22 eV where it comes nearest. In that state, with one unpaired electron and 55% of the atoms' spin on one Ge and two Se, it has 5 Se at 2.40 to 2.85 Å, where Sb had 5 Se at 2.56 to 2.97 Å, and lies 0.4 Å off the site.", "The levels on the other site are only for information, and are from r²SCAN+rVV10's energies in the first supercell, counted from HSE06's valence-band top. On Sb1 it costs 0.03 eV less in mid-gap, and has (+1/−1) at 0.20 eV.", "The functionals r²SCAN+rVV10, HSE06 and DD-RSH-CAM agree that this defect can turn positive (a donor level) or negative (an acceptor level), and that it is stable at a charge of +1 and −1. A level counts here however deep it is, and needn't dope the crystal. The one level that can be compared is (+1/−1): r²SCAN+rVV10, HSE06 and DD-RSH-CAM put it 29%, 36% and 41% of the way up their gaps, and differ by 12% of the gap. These results aren't independent: each hybrid starts from r²SCAN+rVV10's structures and spins and tries no other charge, and r²SCAN+rVV10 takes HSE06's band edges.", "Across a series of dopants on Sb's site in this crystal, r²SCAN+rVV10, HSE06 and DD-RSH-CAM mostly agree on the trend of the levels that all three give as values. Among 8 dopants, 13 pairs of those levels have the same charges and lie at least 5% of the gap apart in some functional, and all three put 12 of these pairs in the same order. That leaves out any level that one of them doesn't settle, on which they may agree less. On whether a dopant can turn positive, negative, both or neither anywhere in the gap, they agree for 10 of the 10 whose stable charges all three give."]}, "run_times": {"this_property": ["Our DFT code, r²SCAN single point (20 atoms, 20 k-points): 16 s on 4 vCPUs (AMD EPYC).", "Our DFT code, r²SCAN single point (20 atoms, 84 k-points): 13 s on 16 vCPUs (AMD EPYC).", "Our DFT code, r²SCAN single point with band energies, 3 runs (20 atoms, 20 k-points): from 10 s (bands at 41 k-points) to 18 s (bands at 59 k-points) on 16 vCPUs (AMD EPYC), summing to 44 s.", "Our DFT code, r²SCAN single point with band energies (20 atoms, 32 k-points, bands at 4 k-points): 24 s on 4 vCPUs (AMD EPYC).", "Our DFT code, HSE06 single point with band energies (20 atoms, 32 k-points, bands at 4 k-points): 4.3 min on 32 vCPUs (AMD EPYC).", "Our DFT code, r²SCAN DFPT Γ-point phonons, permittivity and Born charges with their ground state (20 atoms, 40 k-points, 240-point k-mesh for the density and further k-points of its own for the field's response): 8.1 min on 16 vCPUs (AMD EPYC).", "Our DFT code, r²SCAN DFPT Γ-point phonons with their ground state (20 atoms, 162 k-points): 3.9 min on 16 vCPUs (AMD EPYC).", "pydefect, finite-size charge corrections, 43 runs: 2 to 3 s each on 4 vCPUs, summing to 1.7 min.", "Its runs, timed or not, include those on the perfect crystal, and the semilocal search for the defect's structures."]}}